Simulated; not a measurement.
{"formula": "Cs2FeO4", "space_group": "Pnma", "property": "a calculation that gave no result", "of": {"calculation": "magnetocrystalline anisotropy", "settings": {"functional": "r2SCAN", "self-consistent": false}}, "method": {"name": "magnetocrystalline anisotropy, for the crystal as relaxed in r²SCAN+U (U = 2.5 eV on Fe)", "program": "dft"}, "notes": ["The remaining notes are on the crystal's structure and ground state.", "In our tests on oxides, the gap in r²SCAN with a U missed measured ones by 0.5 eV on average, and was about as often too wide as too narrow.", "r²SCAN+U can choose the wrong magnetic order, or give one to a crystal that really has none."], "caution": "The crystal's structure or ground state is in some doubt; see the notes after the results.", "structure": {"cell": {"a": 8.429, "b": 6.274, "c": 11.113}, "sites": [["Cs", "4c", 0.0152, 0.25, 0.1939], ["Cs", "4c", 0.3338, 0.25, 0.9087], ["Fe", "4c", 0.2625, 0.25, 0.5811], ["O", "4c", 0.2038, 0.25, 0.4397], ["O", "4c", 0.4564, 0.25, 0.5891], ["O", "8d", 0.1916, 0.036, 0.6473]], "relaxed_in": "r²SCAN+U (U = 2.5 eV on Fe)", "starting_structure": "a calculated one from the Materials Project"}, "ground_state": {"method": "r²SCAN+U", "program": "dft", "energy_above_hull_meV_per_atom": 45, "magnetic_order": "ferromagnetic", "kind_of_order_is_decided_in_this_method": false}, "notes_on_the_results": {"notes": ["The anisotropy is not settled, since the spins' response to spin–orbit coupling comes out unstable. An unstable response may be the method's fault, or the calculated collinear order may be no minimum.", "The remaining notes are on the crystal's structure and ground state.", "The magnetic order is undecided, since the lowest states are too close to rank with confidence.", "The gap depends on the order: in r²SCAN+U and on the same k-points, another state, with opposed spins and no net moment, has a gap that is 0.14 eV wider."]}, "run_times": {"this_calculation": ["r²SCAN single point with force-theorem magnetic anisotropy, stopped by an error, 3 runs (28 atoms, 16 k-points, spin-polarised): 74 s to 1.9 min each on 16 vCPUs (AMD EPYC), summing to 4.6 min."]}}